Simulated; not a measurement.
{"formula": "La2SnS5", "space_group": "Pbam", "property": "point defect", "of": {"defect": "interstitial H"}, "method": {"name": "DD-RSH-CAM supercell at one k-point, with the atoms held where r²SCAN left them after a search in PBEsol, and corrected for its size", "program": "VASP 6.6.1, with our DFT code for the band gap and the permittivities, and pydefect 0.10.1 for the correction", "known_error": "Hydrogen's levels were 0.13 eV from measured ones on average in eight semiconductors."}, "notes": ["Only its likeliest places were calculated, so a lower one may have been missed. Only the nearest neighbours are listed, so longer bonds may be left out.", "A shallow level's depth isn't the hybrid's own, since the model takes its mass and permittivity from the study in r²SCAN."], "caution": "Some of these results are doubtful; see the notes after them.", "values": {"host_band_gap_eV": 0.64, "stable_charges": [1, 0], "transition_levels": [{"charges": "+1/0", "above_valence_band_eV": 0.64, "below_conduction_band_eV": 0.0, "kind": "shallow donor"}]}, "structure": {"cell": {"a": 7.978, "b": 11.352, "c": 4.024}, "sites": [["La", "4g", 0.0742, 0.3312, 0], ["Sn", "2b", 0, 0, 0.5], ["S", "2d", 0, 0.5, 0.5], ["S", "4g", 0.1867, 0.0697, 0], ["S", "4h", 0.1431, 0.7987, 0.5]], "relaxed_in": "r²SCAN", "starting_structure": "a calculated one from the Materials Project"}, "ground_state": {"method": "r²SCAN", "program": "our DFT code", "energy_above_hull_meV_per_atom": 0, "magnetic_order": "none"}, "notes_on_the_results": {"notes": ["Those differ slightly, which adds to the error of any difference between the runs, and can by itself fail a check.", "Charges from +1 to −1 were calculated, in a supercell of 64 atoms whose images lie 11.3 Å apart. There, at one mean-value k-point, away from Γ, VASP relaxed eleven defect structures with PBEsol, and then, with r²SCAN, the best at each charge that the defect held. A relaxation stops, often at its first step in the second functional, once it is predicted to gain under 4 meV more in the first or 8 meV in the second, and that gain is counted. One that runs out of steps may have up to 50 meV left. The size correction (after Kumagai and Oba) uses a static permittivity of 22 to 27 by axis, from our DFT code's perturbation theory with r²SCAN. That functional gives this crystal a direct gap of only 0.31 eV, so the permittivity is a rough one, from a coarse k-mesh that avoids the points of high symmetry.", "VASP then ran DD-RSH-CAM on two of the defect's structures and on the perfect cell, with the atoms held. Those are the states that were stable in r²SCAN or might become so, and the hybrid hasn't tested any other charge. The valence-band top is the perfect cell's highest level, moved by r²SCAN's step from its k-point to the true top, and the gap of 0.6 eV is DD-RSH-CAM's by our DFT code. These values leave out spin–orbit coupling, which hardly changes the ground state's gap. DD-RSH-CAM's share of exact exchange falls from 100% at short range to 10% at long range, which is the inverse of the crystal's electronic permittivity, and is half way between at 0.4 Å.", "As the Fermi level rises through the gap, the defect's charge goes from +1 to 0. (+1/0) is shallow: no deeper state of its electron was found, and a hydrogen-like model with a calculated band mass of 0.21 free-electron masses binds it by under 0.01 eV. No negative state was found to be stable in the gap.", "Counting from the valence-band top, the study from r²SCAN's energies, in HSE06's gap of 0.6 eV, has (+1/0) shallow, under 0.01 eV from the conduction-band bottom by a hydrogen-like model.", "At a charge of +1, it has 1 S at 1.36 Å.", "In DD-RSH-CAM some of the charge is in a band at a charge of 0, so that state is left out.", "These further numbers aren't settled. A state at a charge of 0 isn't counted, since some of the charge is in a band. If it is counted, then by DD-RSH-CAM's own states, at +1 and 0, (+1/0) lies 0.47 eV inside the conduction band. The energy of so spread an electron depends on the cell. At its one k-point, the perfect crystal's lowest empty level lies 0.78 eV above the conduction-band bottom, and the electron gains up to 0.16 eV by exchange with itself.", "The remaining notes are on the crystal's structure and ground state.", "In r²SCAN, a gap as narrow as this crystal's is often half the real one, or less."]}, "run_times": {"this_property": ["Our DFT code, r²SCAN DFPT permittivity and Born charges with their ground state (16 atoms, 120 k-points, further k-points of its own for the field's response): 93 s on 16 vCPUs (AMD EPYC).", "Our DFT code, RPA@r²SCAN dielectric matrix at one q-point with its ground state (16 atoms, 2 k-points, 1,521 empty bands, 150 eV screening cutoff): 37 s on 16 vCPUs (AMD EPYC).", "Our DFT code, DD-RSH-CAM single point (16 atoms, 48 k-points): 2.2 min on 32 vCPUs (AMD EPYC).", "Our DFT code, DD-RSH-CAM's screened stand-in single point with band energies, 2 runs (16 atoms, 48 k-points): 2.3 min (bands at 1 k-point) and 2.7 min (bands at 4 k-points) on 32 vCPUs (AMD EPYC).", "Our DFT code, r²SCAN single point (16 atoms, 24 k-points): 13 s on 4 vCPUs (AMD EPYC).", "Our DFT code, HSE06 single point with band energies, 2 runs (16 atoms, 48 k-points): 2.0 min (bands at 1 k-point) and 2.6 min (bands at 4 k-points) on 32 vCPUs (AMD EPYC).", "Our DFT code, r²SCAN single point with band energies (16 atoms, 72 k-points, bands at 4 k-points): 24 s on 4 vCPUs (AMD EPYC).", "Our DFT code, r²SCAN DFPT permittivity and Born charges with their ground state (16 atoms, 30 k-points): 2.5 min on 16 vCPUs (AMD EPYC).", "Our DFT code, r²SCAN DFPT Γ-point phonons with their ground state (16 atoms, 30 k-points): 21 min on 16 vCPUs (AMD EPYC).", "pydefect, finite-size charge corrections, 12 runs: 2 to 3 s each on 4 vCPUs (AMD EPYC), summing to 33 s.", "Its runs, timed or not, include those on the perfect crystal, and the semilocal search for the defect's structures."]}}